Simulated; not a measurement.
{"what": "The passage of one Nb atom through monolayer GaSe with no defect.", "series": ["Metals through monolayer GaSe with no defect (the metal changes)", "Nb through openings in monolayer GaSe (the opening changes)", "Nb through sheets with no defect (the sheet changes)"], "method": "Plane-wave PAW DFT in our DFT code, with a smooth cutoff about 450 eV, Gaussian smearing of 0.01 eV, a dipole correction and a search for lower electronic states at each minimum and top. Structures, and every value that names no other method, are from r²SCAN+rVV10 on Γ alone, at its own lattice constant. The values of HSE06+rVV10, rev-vdW-DF2, RPBE are single points at those structures, and not their own minima or saddles. HSE06's rVV10 has our DFT code's own fitted damping. RPBE has no dispersion. Each value under energies includes the change that r²SCAN+rVV10 gave on a Γ-centred 3×3 k-mesh. The periodic cell is neutral, with one guest, and the sheet free-standing, with no substrate, metal film or field. Energies are static, with no zero-point or thermal terms, and with collinear spin and no spin–orbit coupling.", "search": "The learned potential PET-MAD-S 1.6 proposed the structures: it dropped the atom on up to ten spots of each face (or of one, where they're alike) and put it at 16 random places in the sheet, all within 2.8 Å of the cell's middle, and relaxed 5 ways through, of which 1 had its minima relaxed in DFT. The minima and tops given here were then relaxed in r²SCAN+rVV10, with every atom free and the cell fixed, the tops by a climbing elastic band. The atom was also dropped on any of the usual sites that those lacked in r²SCAN+rVV10 itself. The path is the lowest over all those hops, which may be joined through copies by symmetry. Hops that looked far lower than the highest weren't climbed. No path was tried on which the atom stays behind in place of one of the sheet's, so a lower route may exist.", "lab_check": "The barriers are unchecked, as we found no measured one for a metal's passage through a known opening. Against related measurements, mostly on supported sheets or bulk crystals, r²SCAN+rVV10 missed two of our marks. Taking a top under the free atom's energy plus 0.3 eV as passable, it gave 4 of 5 reported outcomes (3 of them inferred with DFT's help), but not the only one that was blocked, Au at bilayer silica. For K on graphene it gave a binding 46% (0.46 eV) stronger, and a height just over 7% lower, than those on graphite, against marks of 25% and 7%. It met our marks on 6 bond lengths in graphene's holes (1.2% off on average; 4 are EXAFS fits of N-doped carbon powders) and on adatoms' sites and magnetism (5 of 6 right, but not Co's site).", "known_errors": "The search can miss a lower path or minimum. A second one, with other random starts and twice the effort, moved 5 of 58 random cases' barriers by over 0.1 eV: one down by 0.4 eV (53%), and four up by 8 to 14%. Another learned potential led DFT to a barrier over 0.1 eV lower in 2 of 27 (by 4 to 5%), and to such a deeper minimum in 1 of 28 (by 7% of its binding). Cells about twice as large moved 10 barriers by 0.05 eV on average (1.5% of their mean, but 45% of the smallest), and their binding energies by up to 7%, though the cases that depend most on the k-mesh weren't among them. In 4 cases VASP, on the same structures, differed by up to 0.02 eV in the barrier (at most 8%) and up to 0.13 eV in the binding energy (29% of that one).", "definitions": "A minimum counts if the guest has pulled none of the sheet's atoms from its place, or else only where no other was found. A landing is the lowest such one that an atom dropped from that side relaxed into, which can lie within the sheet, or at which the proposed paths stopped at over 2.9 Å from the middle on that side, if the way from there has the same top. A barrier is the path's top over that landing, so it leaves out the energy to get away again afterwards. The binding energy is the free atom's and the empty sheet's, less that of the deepest minimum that counts, which needn't lie on the path. A height is over the sheet's middle plane, as that lies about the atom. The solid metal is bcc Nb. An atom is out of its place if it has lost over half of its bonds or, except at a landing, if the guest has taken its site. Such exchanges weren't searched for, and can lie much deeper.", "doubts": ["Some of these results are doubtful; see the notes after them."], "empty_sheet": {"cell": "Ga32Se32", "unstrained_lattice_constant_A": 3.751, "faces_are_alike": true, "widest_straight_channel_radius_to_the_nuclei_A": 2.17, "cell_moment_muB": {"r²SCAN+rVV10": 0.0, "HSE06+rVV10": 0.0, "rev-vdW-DF2": 0.0, "RPBE": 0.0}, "highest_filled_and_lowest_empty_level_from_the_upper_vacuum_eV": {"r²SCAN+rVV10": [-6.15, -3.47], "HSE06+rVV10": [-6.45, -3.37]}}, "free_atom_moment_muB": {"r²SCAN+rVV10": 5.0, "HSE06+rVV10": 5.0, "rev-vdW-DF2": 5.0, "RPBE": 5.0}, "outcome": "A trap lies on the path, out of which the atom has to climb about 2.4 eV in r²SCAN+rVV10, more than the barrier from above. The highest hop stays outside the sheet, on one face, so the crossing itself is easier than the barrier. A negative barrier means that those single points put the top's structure under the landing's, so that they show no barrier at that structure.", "energies": {"barrier_from_above_eV": {"r²SCAN+rVV10": 0.05, "HSE06+rVV10": 0.0, "rev-vdW-DF2": -0.07, "RPBE": 0.06}, "binding_energy_eV": {"r²SCAN+rVV10": 3.67, "HSE06+rVV10": 3.78, "rev-vdW-DF2": 4.34, "RPBE": 3.53}, "top_over_the_free_atom_eV": {"r²SCAN+rVV10": -1.26, "HSE06+rVV10": -1.33, "rev-vdW-DF2": -1.74, "RPBE": -1.0}, "top_over_the_deepest_minimum_eV": {"r²SCAN+rVV10": 2.41, "HSE06+rVV10": 2.45, "rev-vdW-DF2": 2.59, "RPBE": 2.53}, "deepest_minimum_over_the_solid_metal_eV": {"r²SCAN+rVV10": 3.09}, "top_over_the_solid_metal_eV": {"r²SCAN+rVV10": 5.5}}, "agreement": {"barrier_from_above": "The 4 functionals span 0.13 eV, and differ in sign.", "binding_energy": "The 4 functionals span 0.81 eV (22% of r²SCAN+rVV10's value), and agree on the sign.", "top_over_the_free_atom": "The 4 functionals span 0.74 eV (59% of r²SCAN+rVV10's value), and agree on the sign."}, "landing_from_above": {"height_A": 4.22, "nearest_neighbours_A": {"Se": [2.64, 2.86, 2.91]}, "guest_hirshfeld_moment_muB": 3.73, "guest_bader_charge_e": 0.57, "largest_move_of_a_sheet_atom_A": 0.16, "cell_moment_muB": {"r²SCAN+rVV10": 5.0, "HSE06+rVV10": 5.0, "rev-vdW-DF2": 5.0, "RPBE": 5.0}, "highest_filled_and_lowest_empty_level_from_the_upper_vacuum_eV": {"r²SCAN+rVV10": [-3.98, -3.35], "HSE06+rVV10": [-4.0, -3.21]}}, "deepest_minimum": {"height_A": 0.0, "nearest_neighbours_A": {"Ga": [2.59, 2.59, 2.59, 2.59, 2.6, 2.6], "Se": [2.96, 2.96]}, "guest_hirshfeld_moment_muB": 0.61, "guest_bader_charge_e": 0.71, "sheet_bonds_opened": ["Ga–Ga from 2.43 to 3.10 Å", "Ga–Ga from 2.43 to 3.03 Å"], "largest_move_of_a_sheet_atom_A": 0.58, "cell_moment_muB": {"r²SCAN+rVV10": 1.0, "HSE06+rVV10": 1.0, "rev-vdW-DF2": 1.0, "RPBE": 1.0}, "highest_filled_and_lowest_empty_level_from_the_upper_vacuum_eV": {"r²SCAN+rVV10": [-5.14, -4.29], "HSE06+rVV10": [-5.45, -4.16]}}, "top_of_the_path": {"height_A": 3.86, "nearest_neighbours_A": {"Se": [2.58, 2.74, 2.86], "Ga": [2.68]}, "guest_hirshfeld_moment_muB": 3.48, "guest_bader_charge_e": 0.61, "largest_move_of_a_sheet_atom_A": 0.25, "cell_moment_muB": {"r²SCAN+rVV10": 5.0, "HSE06+rVV10": 3.0, "rev-vdW-DF2": 3.0, "RPBE": 3.0}, "highest_filled_and_lowest_empty_level_from_the_upper_vacuum_eV": {"r²SCAN+rVV10": [-3.86, -3.57], "HSE06+rVV10": [-3.9, -3.26]}, "energy_of_bending_the_sheet_alone_eV": 0.28}, "path": {"about": "From above to below, in r²SCAN+rVV10, without the finer mesh. Energies count from the landing from above, and the images' include the smearing's entropy.", "steps": [{"minimum_eV": 0.0, "height_A": 4.22, "nearest_neighbours_A": {"Se": [2.64, 2.86, 2.91]}}, {"hop": "climbed", "top_eV": 0.04, "images_height_A": [4.22, 3.86, 3.34, 2.98, 2.76, 2.76, 2.73], "images_eV": [0.0, 0.04, -1.19, -1.43, -1.88, -1.89, -2.17], "images_cell_moment_muB": [5.0, 5.0, 3.0, 1.0, 1.0, 1.0, 1.0]}, {"minimum_eV": -2.17, "height_A": 2.73, "nearest_neighbours_A": {"Se": [2.29, 2.74, 2.74], "Ga": [2.58, 2.58, 2.9]}}, {"hop": "not climbed, as it looked far lower than the highest"}, {"minimum_eV": -1.9, "height_A": 0.75, "nearest_neighbours_A": {"Ga": [2.49, 2.49, 2.52, 2.73, 2.73, 2.78], "Se": [2.84, 2.84, 2.93]}}, {"hop": "not climbed, as it looked far lower than the highest"}, {"minimum_eV": -2.36, "height_A": 0.0, "nearest_neighbours_A": {"Ga": [2.59, 2.59, 2.59, 2.59, 2.6, 2.6], "Se": [2.96, 2.96]}}, {"hop": "climbed", "top_eV": -1.23, "images_height_A": [0.0, -0.07, -0.36, -0.57, -0.67, -0.75], "images_eV": [-2.36, -1.91, -1.23, -1.48, -1.73, -1.9], "images_cell_moment_muB": [1.0, 1.0, 1.0, 1.0, 1.0, 1.0]}, {"minimum_eV": -1.9, "height_A": -0.75, "nearest_neighbours_A": {"Ga": [2.49, 2.49, 2.52, 2.73, 2.73, 2.78], "Se": [2.84, 2.84, 2.93]}}, {"hop": "not climbed, as it looked far lower than the highest"}, {"minimum_eV": -2.17, "height_A": -2.73, "nearest_neighbours_A": {"Se": [2.29, 2.74, 2.74], "Ga": [2.58, 2.58, 2.9]}}, {"hop": "a copy of another by symmetry", "top_eV": 0.04, "images_height_A": [-2.73, -2.76, -2.76, -2.98, -3.34, -3.86, -4.22], "images_eV": [-2.17, -1.89, -1.88, -1.43, -1.19, 0.04, 0.0], "images_cell_moment_muB": [1.0, 1.0, 1.0, 1.0, 3.0, 5.0, 5.0]}, {"minimum_eV": 0.0, "height_A": -4.22, "nearest_neighbours_A": {"Se": [2.64, 2.86, 2.91]}}]}, "structures": {"about": "Cartesian positions in Å, from r²SCAN+rVV10, of the guest and of 24 of the sheet's atoms about its way.", "cell": [[15.003, 0.0, 0.0], [-7.501, 12.993, 0.0], [0.0, 0.0, 19.0]], "empty": ["Ga 0.00 2.17 1.22", "Ga 0.00 2.17 -1.22", "Se 1.88 1.08 2.37", "Se 1.88 1.08 -2.37", "Se 0.00 4.33 2.37", "Se 0.00 4.33 -2.37", "Ga 1.88 -1.08 1.22", "Ga 1.88 -1.08 -1.22", "Ga -3.75 -4.33 1.22", "Ga -3.75 -4.33 -1.22", "Ga -5.63 -1.08 1.22", "Ga -5.63 -1.08 -1.22", "Se -3.75 -2.17 2.37", "Se -3.75 -2.17 -2.37", "Ga -3.75 2.17 1.22", "Ga -3.75 2.17 -1.22", "Se -1.88 1.08 2.37", "Se -1.88 1.08 -2.37", "Ga 0.00 -4.33 1.22", "Ga 0.00 -4.33 -1.22", "Ga -1.88 -1.08 1.22", "Ga -1.88 -1.08 -1.22", "Se 0.00 -2.17 2.37", "Se 0.00 -2.17 -2.37"], "landing_from_above": ["Nb -0.38 0.19 4.21", "Ga 0.06 2.21 1.17", "Ga 0.05 2.18 -1.26", "Se 1.79 1.06 2.48", "Se 1.91 1.07 -2.39", "Se 0.00 4.33 2.38", "Se 0.00 4.35 -2.40", "Ga 1.86 -1.07 1.23", "Ga 1.87 -1.08 -1.21", "Ga -3.74 -4.34 1.21", "Ga -3.75 -4.34 -1.23", "Ga -5.62 -1.09 1.22", "Ga -5.62 -1.09 -1.22", "Se -3.75 -2.17 2.38", "Se -3.76 -2.18 -2.40", "Ga -3.85 2.23 1.22", "Ga -3.75 2.16 -1.21", "Se -1.86 1.08 2.23", "Se -1.86 1.07 -2.34", "Ga 0.01 -4.31 1.23", "Ga 0.01 -4.37 -1.21", "Ga -1.88 -1.16 1.17", "Ga -1.86 -1.14 -1.26", "Se -0.02 -2.06 2.50", "Se 0.02 -2.20 -2.39"], "deepest_minimum": ["Nb 0.03 -2.05 0.00", "Ga 0.01 2.12 1.22", "Ga 0.01 2.12 -1.22", "Se 1.90 1.14 2.45", "Se 1.90 1.14 -2.45", "Se 0.00 4.31 2.35", "Se 0.00 4.31 -2.35", "Ga 1.89 -1.13 1.55", "Ga 1.89 -1.13 -1.55", "Ga -3.74 -4.31 1.22", "Ga -3.74 -4.31 -1.22", "Ga -5.61 -1.08 1.22", "Ga -5.61 -1.08 -1.22", "Se -3.84 -2.20 2.49", "Se -3.83 -2.20 -2.49", "Ga -3.76 2.17 1.21", "Ga -3.76 2.17 -1.22", "Se -1.90 1.12 2.41", "Se -1.90 1.12 -2.41", "Ga -0.02 -4.19 1.45", "Ga -0.01 -4.19 -1.45", "Ga -1.88 -1.16 1.52", "Ga -1.87 -1.16 -1.52", "Se 0.01 -2.14 2.95", "Se 0.01 -2.14 -2.95"], "top_of_the_path": ["Nb -1.73 -0.81 3.86", "Ga 0.06 2.19 1.22", "Ga 0.02 2.18 -1.21", "Se 1.87 1.06 2.41", "Se 1.88 1.08 -2.38", "Se 0.02 4.35 2.37", "Se 0.00 4.34 -2.38", "Ga 1.93 -1.08 1.22", "Ga 1.90 -1.08 -1.21", "Ga -3.76 -4.35 1.21", "Ga -3.75 -4.35 -1.22", "Ga -5.66 -1.09 1.22", "Ga -5.64 -1.07 -1.21", "Se -3.77 -2.17 2.39", "Se -3.75 -2.16 -2.34", "Ga -3.84 2.19 1.21", "Ga -3.77 2.17 -1.22", "Se -1.89 1.32 2.43", "Se -1.88 1.10 -2.35", "Ga 0.01 -4.40 1.19", "Ga 0.00 -4.36 -1.23", "Ga -1.87 -1.07 1.20", "Ga -1.87 -1.06 -1.22", "Se 0.07 -2.23 2.36", "Se 0.00 -2.16 -2.34"]}, "notes_on_the_results": {"doubts": ["The top is a crossing of two electronic states, and not a smooth saddle. Other functionals would put that crossing elsewhere, so their single points there are probably too low."]}, "run_times": ["relaxation with r²SCAN+rVV10 in our DFT code (4 atoms): 10 s on 8 vCPUs (AMD EPYC).", "starting structures, relaxed by the learned potential PET-MAD-S 1.6 (64 atoms): 26 s on 4 vCPUs (AMD EPYC).", "r²SCAN+rVV10 relaxations in our DFT code, with searches for lower electronic states, 12 runs (64 to 65 atoms): 45 to 962 s each on 16 vCPUs (AMD EPYC, Intel Xeon).", "a search for resting places and paths, by the learned potential PET-MAD-S 1.6 (65 atoms): 1,041 s on 8 vCPUs (Intel Xeon).", "r²SCAN+rVV10 climbing elastic band in our DFT code, with a search for lower electronic states at its top, 2 runs (65 atoms): 1,429 to 2,211 s each on 16 vCPUs (AMD EPYC).", "single points in our DFT code, with searches for lower electronic states, by r²SCAN+rVV10, rev-vdW-DF2, RPBE, 5 runs (1 to 65 atoms): 61 to 896 s each on 16 vCPUs (AMD EPYC, Intel Xeon).", "HSE06+rVV10 single point in our DFT code, started from r²SCAN+rVV10's, with searches for lower electronic states, 3 runs (65 atoms): 27 to 51 s each on one H100.", "single points in our DFT code, with searches for lower electronic states, by r²SCAN+rVV10 (64 atoms): 46 s on 16 vCPUs (Intel Xeon).", "HSE06+rVV10 single point in our DFT code, started from r²SCAN+rVV10's, with searches for lower electronic states, 2 runs (1 to 64 atoms): 24 to 25 s each on one H200.", "r²SCAN+rVV10 relaxation of the solid metal in our DFT code (1 atoms): 9 s on 8 vCPUs (AMD EPYC)."]}